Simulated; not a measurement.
{"formula": "C7H7N5O2S", "space_group": "P-1", "property": "effective masses", "method": {"name": "r²SCAN+rVV10 without spin–orbit coupling or phonons, as the bare bands' conductivity masses, averaged over each edge's carriers at 300 K", "program": "The DFT code and BoltzTraP2 26.3.1"}, "notes": ["A carrier's mass is the harmonic mean over directions.", "The distance to the next band is the least at one k-point, among the states within 0.1 eV of the edge.", "Coordinates of k are in the reciprocal axes of the conventional cell.", "The remaining notes are on the crystal's structure and ground state.", "In a crystal of molecules, the gap in r²SCAN+rVV10 was typically 35 to 45% narrower than by G₀W₀ in our tests."], "values": {"electron_mass_mₑ": 7.2, "electron_masses_by_direction_mₑ": {"at 14° from the normal to the bc plane": 4.6, "at 16° from [011]": 6.3, "at 14° from [1−11]": 24}, "electron_density_of_states_mass_mₑ": 8.4, "effective_density_of_conduction_states_at_300_K_per_cm3": 6.1e+20, "conduction_bottom_at": "near k = (0.07, 0.35, 0.05)", "distance_to_the_next_conduction_band_eV": 0.01, "hole_mass_mₑ": 4.2, "hole_masses_by_direction_mₑ": {"at 23° from [110]": 2.0, "at 6° from [01−1]": 5.6, "at 9° from [1−1−1]": 20}, "hole_density_of_states_mass_mₑ": 4.6, "effective_density_of_valence_states_at_300_K_per_cm3": 2.5e+20, "valence_top_at": "zone-boundary point k = (0.5, 0, 0)", "distance_to_the_next_valence_band_eV": 0.07}, "structure": {"cell": {"a": 6.78, "b": 7.105, "c": 10.136, "alpha": 88.13, "beta": 99.82, "gamma": 110.35}, "sites": [["C", "2i", -0.0007, 0.3205, 0.2181], ["C", "2i", 0.0129, 0.2501, 0.0941], ["C", "2i", 0.1528, 0.7724, 0.0123], ["C", "2i", 0.1759, 0.6303, 0.7635], ["C", "2i", 0.3284, 0.7229, 0.9945], ["C", "2i", 0.3399, 0.6518, 0.8712], ["C", "2i", 0.4053, 0.7227, 0.3609], ["H", "2i", 0.1447, 0.8281, 0.1087], ["H", "2i", 0.1492, 0.2097, 0.0823], ["H", "2i", 0.1363, 0.6785, 0.4413], ["H", "2i", 0.1877, 0.5789, 0.6667], ["H", "2i", 0.2842, 0.9268, 0.4127], ["H", "2i", 0.4574, 0.7397, 0.0773], ["H", "2i", 0.4762, 0.6138, 0.8564], ["O", "2i", 0.1233, 0.3576, 0.4762], ["O", "2i", 0.2821, 0.1784, 0.3447], ["N", "2i", 0.1526, 0.1693, 0.7614], ["N", "2i", 0.2649, 0.7787, 0.4093], ["N", "2i", 0.2853, 0.1545, 0.7145], ["N", "2i", 0.4023, 0.542, 0.3334], ["N", "2i", 0.4194, 0.1123, 0.6644], ["S", "2i", 0.2067, 0.3431, 0.3554]], "relaxed_in": "r²SCAN+rVV10", "starting_structure": "a measured one from the Crystallography Open Database"}, "ground_state": {"method": "r²SCAN+rVV10", "program": "dft", "energy_above_hull_meV_per_atom": 310, "magnetic_order": "none"}, "notes_on_the_results": {"notes": ["The remaining notes are on the crystal's structure and ground state.", "Its volume ends 7% smaller than in the measured structure from which it began. The calculation leaves out thermal and zero-point expansion."], "on_the_method": {"known_error": "We have no test on crystals of molecules or on bands as narrow as its electrons' and holes', whose masses depend strongly on the functional, and whose real carriers often hop as small polarons."}}, "run_times": {"this_property": ["r²SCAN+rVV10 single point with band energies, 6 runs (44 atoms, 24 k-points): from 12 s (bands at 62 k-points) to 76 s (bands at 320 k-points) on 16 vCPUs (Intel Xeon), summing to 3.4 min.", "BoltzTraP2, band interpolation and Boltzmann transport (44 atoms, 8 bands, 372 irreducible k-points): 6 s on 4 vCPUs (AMD EPYC).", "Together these used 55 vCPU-minutes."]}}